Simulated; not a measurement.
{"property": "energy of a planar fault", "host": "ZnSe", "host_structure": "zinc-blende", "fault": "antiphase boundary on (1 1 0)", "condition": "−2% of biaxial strain", "series": ["The antiphase boundary on (1 1 0) in zinc-blende ZnSe, by biaxial strain"], "definition": "The energy is the excess over the perfect crystal, for each unit of the fault's area. The two elements change places across the boundary, so that as built like atoms bond, as many of each. As it relaxed, its two sides moved 0.8 Å sideways from the ideal structure's. The strain lies in the fault's plane, and the crystal is free along the normal.", "method": "r²SCAN, with plane waves and PAW, in a periodic cell of 60 atoms with no vacuum, and two boundaries in its 61 Å. Its structure was searched for in the unstrained neutral crystal. The learned potential PET-MAD relaxed 4 shaken starts, and 4 in cells doubled in the plane. r²SCAN relaxed the ideal structure, the potential's lowest and a shake of the best, with the atoms and the cell's third vector free. No atom was added or removed. The best was then shaken and relaxed again with the biaxial strain, so a quite different form that this favours would be missed. The plane waves faded out smoothly about a cutoff of 450 eV, with Gaussian smearing of 0.01 eV, and energies are taken to zero width. It was relaxed on 7×5×1 k-points, and its energy is on 12×8×1. The DFT code's search for lower electronic states ran on each final structure, and included magnetic ones. HSE06, PBEsol and LDA repeated it as single points on r²SCAN's structures, at 300, 300 and 300 eV. The structures were scaled by 0.994 for PBEsol and 0.983 for LDA, which brings the pure host to that functional's own volume. HSE06 took the coarser mesh, and its energies add r²SCAN's change from that to the finer one. TASK gave band edges alone. There is no spin–orbit coupling, and no vibration or temperature. Neighbours are listed out to 2.99 Å, or to 1.22 times the nearest one's distance if that is more.", "known_errors": "Boundaries of this sort haven't been checked against measurements. Cells half as long again moved 14 faults' energies by 1.2 mJ/m² (0.5%) on average, and at most by 9 (2.5%). A search with about three times the starts changed none of 19 boundaries drawn at random. The effect of strain or of carriers hasn't been checked against measurements.", "doubts": ["Some of these results are doubtful; see the notes after them."], "fault_energy_mJ_per_m2": {"r2SCAN": 2037, "HSE06": 2087, "PBEsol": 1839, "LDA": 1899}, "agreement": "The methods agree on the sign. They span 248, or 13% of their mean size.", "band_edges": {"about": "These are one-electron levels of the repeated cell, with no exciton. Each shift is from the perfect crystal's edge, aligned by the atoms' potentials midway between faults, and a narrowing over the gap means that the bands overlap. r²SCAN looked for the edges at the crystal's valleys and along lines of the plane's zone, and the other functionals took its best k-points, which are in the cell's first two reciprocal vectors. A share is a level's within 4 Å of a fault's middle, where 27% of the atoms lie. A level that the fault binds weakly or repels depends on the faults' spacing. A shift away from the gap comes from the repetition, and a lone fault has none. Against 12 measured falls of an exciton's energy at stacking faults, HSE06's narrowing had a median error of 23% (0.03 eV). It was within 15% for six of seven faults in 4H-SiC and 78% too large for the (4,1) fault, and 31 to 52% too small in GaN, ZnO and GaAs. Other boundaries' levels weren't checked. Cells half as long again moved five narrowings by 0.02 eV (14%) on average, and more than doubled 3C-SiC's, which is polar.", "HSE06": {"perfect_gap_eV": 2.42, "narrowing_eV": 1.187, "last_filled_level": {"shift_eV": 0.665, "share_near_a_fault": 0.96, "k_in_the_plane": [0.125, 0.5]}, "first_empty_level": {"shift_eV": -0.522, "share_near_a_fault": 0.64, "k_in_the_plane": [0.0, 0.0]}}, "r2SCAN": {"perfect_gap_eV": 1.874, "narrowing_eV": 1.086, "last_filled_level": {"shift_eV": 0.519, "share_near_a_fault": 0.96, "k_in_the_plane": [0.125, 0.5]}, "first_empty_level": {"shift_eV": -0.567, "share_near_a_fault": 0.67, "k_in_the_plane": [0.0, 0.0]}}, "TASK": {"perfect_gap_eV": 2.926, "narrowing_eV": 1.711, "last_filled_level": {"shift_eV": 0.617, "share_near_a_fault": 0.96, "k_in_the_plane": [0.125, 0.5]}, "first_empty_level": {"shift_eV": -1.094, "share_near_a_fault": 0.82, "k_in_the_plane": [0.0, 0.0]}}, "agreement_on_the_narrowing": "The methods agree on the sign. They span 0.625, or 47% of their mean size."}, "at_the_fault_r2SCAN": {"energy_for_each_cell_of_the_plane_meV": 2773.0, "area_of_that_cell_ang2": 21.81, "on_the_coarser_mesh_mJ_per_m2": 2037, "expansion_along_the_normal_ang": 0.142, "nearest_inequivalent_atoms": [{"element": "Zn", "height_ang": -5.2, "neighbours_ang": "3 Se at 2.427, 1 Se at 2.431", "bader_charge_e": 0.83}, {"element": "Se", "height_ang": -5.12, "neighbours_ang": "2 Zn at 2.427, 1 Zn at 2.451, 1 Zn at 2.467", "bader_charge_e": -0.83}, {"element": "Se", "height_ang": -3.17, "neighbours_ang": "2 Zn at 2.411, 1 Zn at 2.426, 1 Zn at 2.480", "bader_charge_e": -0.83}, {"element": "Zn", "height_ang": -3.08, "neighbours_ang": "2 Se at 2.411, 1 Se at 2.467, 1 Se at 2.531", "bader_charge_e": 0.83}, {"element": "Se", "height_ang": -1.11, "neighbours_ang": "1 Se at 2.412, 3 Zn at 2.532", "bader_charge_e": -0.45}, {"element": "Zn", "height_ang": -0.9, "neighbours_ang": "1 Zn at 2.307, 1 Se at 2.480, 2 Se at 2.533", "bader_charge_e": 0.45}]}, "perfect_crystal_r2SCAN": {"space_group": "F-43m (216)", "unstrained_cell_to_which_the_indices_refer": {"a_ang": 5.667, "b_ang": 5.667, "c_ang": 5.667, "alpha": 90.0, "beta": 90.0, "gamma": 90.0}, "bulk_modulus_at_fixed_shape_and_sites_GPa": 65, "unstrained_gap_eV": 1.88, "stress_xx_yy_zz_GPa_tension_positive": [-3.0, -2.1, 0.0], "atoms": [{"element": "Zn", "neighbours_ang": "2 Se at 2.426, 2 Se at 2.443", "bader_charge_e": 0.84}, {"element": "Se", "neighbours_ang": "2 Zn at 2.426, 2 Zn at 2.443", "bader_charge_e": -0.84}]}, "structure_r2SCAN": {"space_group": "Pmma (51)", "cell_ang": [[3.927, 0.0, 0.0], [0.0, 5.553, 0.0], [0.0, 0.0, 61.337]], "atoms_ang": ["Zn 1.964 3.162 0.872", "Se 0.000 4.587 0.879", "Zn 0.000 0.383 2.919", "Se 1.964 1.808 2.904", "Zn 1.964 3.163 4.931", "Se 0.000 4.588 4.959", "Zn 0.000 0.382 7.008", "Se 1.964 1.807 6.960", "Zn 1.964 3.164 8.977", "Se 0.000 4.589 9.056", "Zn 0.000 0.431 11.090", "Se 1.964 1.828 11.002", "Zn 1.964 2.810 13.278", "Se 0.000 4.397 13.062", "Se 0.000 -0.228 15.288", "Zn 1.964 1.358 15.072", "Se 1.964 2.341 17.348", "Zn 0.000 3.738 17.260", "Se 0.000 -0.420 19.294", "Zn 1.964 1.005 19.373", "Se 1.964 2.362 21.391", "Zn 0.000 3.787 21.342", "Se 0.000 -0.420 23.391", "Zn 1.964 1.006 23.419", "Se 1.964 2.361 25.446", "Zn 0.000 3.786 25.431", "Se 0.000 -0.418 27.471", "Zn 1.964 1.007 27.478", "Se 1.964 2.360 29.509", "Zn 0.000 3.786 29.509", "Se 0.000 -0.418 31.547", "Zn 1.964 1.007 31.541", "Se 1.964 2.361 33.573", "Zn 0.000 3.786 33.588", "Se 0.000 -0.420 35.628", "Zn 1.964 1.006 35.600", "Se 1.964 2.362 37.628", "Zn 0.000 3.787 37.676", "Se 0.000 -0.420 39.724", "Zn 1.964 1.005 39.645", "Se 1.964 2.341 41.670", "Zn 0.000 3.738 41.759", "Se 0.000 -0.228 43.731", "Zn 1.964 1.358 43.947", "Zn 1.964 2.810 45.740", "Se 0.000 4.397 45.957", "Zn 0.000 0.431 47.928", "Se 1.964 1.828 48.017", "Zn 1.964 3.164 50.042", "Se 0.000 4.589 49.963", "Zn 0.000 0.382 52.011", "Se 1.964 1.807 52.059", "Zn 1.964 3.163 54.087", "Se 0.000 4.588 54.060", "Zn 0.000 0.383 56.100", "Se 1.964 1.808 56.114", "Zn 1.964 3.162 58.146", "Se 0.000 4.587 58.140", "Zn 0.000 0.383 60.178", "Se 1.964 1.809 60.178"]}, "notes_on_the_results": {"doubts": ["This boundary is only metastable. "]}, "run_times": ["r²SCAN relaxation of the perfect crystal, in the DFT code (2 atoms): 9 s on 8 vCPUs (AMD EPYC).", "a search of a boundary's structures on the learned potential PET-MAD (60 atoms): 50 s on 16 vCPUs (AMD EPYC).", "r²SCAN relaxation of a fault, with single points of it and of the perfect crystal, in the DFT code (60 atoms): 1,029 s on 16 vCPUs (AMD EPYC).", "r²SCAN relaxation of a fault under its strain or carriers, with single points of it and of the perfect crystal, in the DFT code (60 atoms): 1,515 s on 16 vCPUs (Intel Xeon).", "HSE06 single points on r²SCAN's structures, in the DFT code (60 atoms): 1,054 s on 16 vCPUs (AMD EPYC).", "PBEsol search for the perfect crystal's volume, in the DFT code (2 atoms): 4 s on 8 vCPUs (AMD EPYC).", "PBEsol single points on r²SCAN's structures, in the DFT code (60 atoms): 311 s on 16 vCPUs (Intel Xeon).", "LDA search for the perfect crystal's volume, in the DFT code (2 atoms): 4 s on 8 vCPUs (AMD EPYC).", "LDA single points on r²SCAN's structures, in the DFT code (60 atoms): 191 s on 16 vCPUs (AMD EPYC).", "TASK single points on r²SCAN's structures, in the DFT code (60 atoms): 572 s on 16 vCPUs (AMD EPYC)."]}